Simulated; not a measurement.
{"formula": "FeSb2O4", "space_group": "P4_2/mbc", "property": "relaxed structure and ground state", "method": {"name": "r²SCAN+U (U = 2.5 eV on Fe)", "program": "dft", "spin_orbit_shift_from": {"band gap": "r²SCAN+U+SOC", "formation energy": "r²SCAN+U+SOC"}, "in_general": "The crystal is relaxed with density functional theory in a plane-wave PAW code, using r²SCAN+U, with spin. That is r²SCAN, a meta-GGA functional, with Dudarev's U of 1.4 eV on Ti, 1 eV on V, 1 eV on Cr, 1.7 eV on Mn, 2.5 eV on Fe, 2.3 eV on Co, 2.4 eV on Ni, 2.7 eV on Mo and 3 eV on W. DFT starts from a learned potential's guess (PET-MAD or PET-OMat) where that lies near the starting structure, and from the starting structure too where the guess goes far. A few collinear magnetic orders are tried wherever a moment survives, and the relaxation keeps the starting symmetry unless such an order, or an order of the orbitals, lowers it. All this is at 0 K, for perfectly ordered crystals, without zero-point energy, spin–orbit coupling or long-range dispersion forces. Each U acts on the metal's d orbitals, made orthogonal to its neighbours' orbitals. Shinagawa et al. fitted the values to oxides' enthalpies and cathodes' voltages (2026, arXiv:2611.35542), and we refitted V's and Fe's to measured enthalpies, since theirs act on other orbitals and are too strong on these. With a U the d electrons can settle in several states. So where a magnetic ion's electrons have a choice of orbitals, or a magnet has little or no gap, the DFT code searches for the lowest state within the cell. Where its orbitals have less symmetry than the crystal, the atoms are free to follow. Bonding puts some charge into orbitals that are formally empty, most often under 0.4 of an electron for each orbital and spin, but up to about 0.75 in those that point at the anions around trivalent or tetravalent Mn or Ni. So a d shell's printed occupations add up to more than its ion's count, by about 0.3 for a divalent ion in an oxide, 1 for a trivalent one, 2 for a tetravalent one, and 2 to 4.5 where it is formally empty.", "caveats": ["The reference energies of O₂, F₂, Cl₂ and each metal with a U, and most values of U, were fitted to measured formation enthalpies, which may have included this crystal's.", "Iron's U was chosen here to suit measured enthalpies, one measured voltage and the measured band gap of Fe₂O₃."]}, "caution": "Some of these results are doubtful; see the notes after them.", "values": {"volume_Å3_per_atom": 15.97, "density_g_per_cm3": 5.4, "formation_energy_eV_per_atom": -1.514, "band_gap_eV": 1.6, "least_direct_gap_eV": 1.6, "formation_energy_with_spin_orbit_eV_per_atom": -1.505, "band_gap_with_spin_orbit_eV": 1.58, "magnetic_order": "antiferromagnetic", "net_spin_moment_μB_per_formula_unit": 0.0, "largest_atomic_spin_moment_μB": 3.47}, "structure": {"cell": {"a": 8.694, "c": 5.916}, "sites": [["Fe", "4d", 0, 0.5, 0.25], ["Sb", "8h", 0.1661, 0.1768, 0], ["O", "8g", 0.1793, 0.6793, 0.25], ["O", "8h", 0.1398, 0.3987, 0]], "relaxed_in": "r²SCAN+U (U = 2.5 eV on Fe)", "starting_structure": "a measured one from the Crystallography Open Database", "before_relaxation": {"space_group": "P4_2/mbc", "cell": {"a": 8.59, "c": 5.913}, "sites": [["Fe", "4d", 0, 0.5, 0.25], ["Sb", "8h", 0.1659, 0.1764, 0], ["O", "8g", 0.1794, 0.6794, 0.25], ["O", "8h", 0.1412, 0.3982, 0]]}}, "measured": ["Measured at an unlisted temperature: a = 8.590 Å and c = 5.913 Å (Tschermaks Mineralogische und Petrographische Mitteilungen 22, 236, 1975; COD 9009583). The relaxed volume is 2.5% larger. In the measured cell, the relaxed fractional coordinates put every atom within 0.02 Å of its measured place."], "notes_on_the_results": {"notes": ["Relaxed FeSb₂O₄: space group P4_2/mbc, 28 atoms in the primitive cell, 15.97 Å³ per atom, 5.40 g/cm³", "Neighbours: Fe has 6 O (4 at 2.11 and 2 at 2.20 Å) [FeO₆ octahedron, angles 84 to 96°]. Sb has 3 O (1 at 1.94 and 2 at 2.00 Å) [SbO₃ trigonal pyramid]. O1 has 2 Sb at 2.00 Å (124° apart) and 1 Fe at 2.20 Å. O2 has 1 Sb at 1.94 Å and 2 Fe at 2.11 Å. The shortest Fe–Fe distance is 2.96 Å, Fe–Sb 3.49 Å and Sb–Sb 3.53 Å.", "Formation energy: −1.514 eV per atom, from Fe's fitted energy, rhombohedral Sb (space group R-3m) and O₂'s fitted energy.", "Magnetism: antiferromagnetic, with no net moment. Spins are opposed in all of the Fe–Fe pairs at 2.96 Å. The spins form alternating (001) layers, 3.0 Å apart. The moments within atomic spheres, whose radii are about 0.4 of each atom's shortest bond and so grow with it, are Fe ±3.47 μB.", "This is the lowest state found from 11 collinear starts. On the structure relaxed from parallel spins, rougher runs with fewer k-points give the states these energies in meV per Fe, by the share of Fe–Fe pairs that are opposed: this order (all at 2.97 Å and none at 6.14 Å), −15.2; all at 2.97 Å and half at 6.14 Å, −13.4; all at 2.97 Å and all at 6.14 Å, −11.7; half at 2.97 Å and all at 6.14 Å, −9.4; parallel, 0. With each relaxed and with the full k-points, this state lies 15.6 meV per Fe below parallel spins. The list leaves out further states, from −9.0 up.", "Occupations of the d shells' natural orbitals, out of 1 for each spin, with U = 2.5 eV on Fe: Fe, majority 1.00 × 3, 0.99 × 2 and minority 0.98, 0.12, 0.08, 0.03 × 2.", "These electrons may settle in several states, and this is the lowest that a search found in this cell.", "Band gap (r²SCAN+U): 1.60 eV, direct, at Γ.", "Band gap in r²SCAN+U, with spin–orbit coupling: 1.58 eV, against 1.60 eV without it.", "Spin moments in μB with the coupling (and without it, on the same k-mesh), given without their signs, and started from the ground state's own along c: Fe 3.46 (3.46). Orbital moments aren't counted.", "In r²SCAN+U the coupling raises the formation energy by 0.009 eV per atom, to −1.505."]}, "run_times": {"this_calculation": ["The learned potential PET-OMat, first guess at the structure, which DFT may not use (28 atoms): 13 s on 4 vCPUs (AMD EPYC).", "r²SCAN+U single point, 2 runs (28 atoms, 24 k-points, spin-polarised): 38 to 58 s each on 4 vCPUs (AMD EPYC).", "r²SCAN+U search for the lowest filling of the orbitals, 2 runs (28 atoms, 8 k-points, spin-polarised, light settings): 21 s to 15 min each on 4 vCPUs (AMD EPYC).", "r²SCAN+U single point, 13 runs: from 14 s (28 atoms, 16 k-points, spin-polarised, light settings) to 1.8 min (28 atoms, 90 k-points, spin-polarised) on 4 vCPUs, summing to 7.0 min.", "r²SCAN+U single point, 4 runs (spin-polarised): from 9 s (56 atoms, 8 k-points, light settings) to 15 s (28 atoms, 90 k-points) on 16 vCPUs (AMD EPYC), summing to 54 s.", "r²SCAN+U relaxation, 2 runs (28 atoms, spin-polarised): 16 s (24 k-points, 6 steps) and 51 s (90 k-points, 5 steps) on 16 vCPUs (AMD EPYC).", "r²SCAN+U single point with band energies, 2 runs (28 atoms, 90 k-points, spin-polarised): 22 s (bands at 5 k-points) and 67 s (bands at 58 k-points) on 16 vCPUs (AMD EPYC).", "r²SCAN+U+SOC single point with band energies (28 atoms, 16 k-points, bands at 10 k-points): 2.5 min on 16 vCPUs (AMD EPYC).", "Together these used 3.2 vCPU-hours."]}}